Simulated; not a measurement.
{"formula": "Tl3VSb3Se8", "space_group": "R-3m", "property": "magnetic ground state among collinear orders", "method": {"name": "r²SCAN+rVV10", "program": "dft", "known_error": "On metals of V to Ni other than oxides and halides in our tests, it told rightly whether a magnet has a net moment or is an antiferromagnet in 82 of 96, made strong magnets' net moments 14% too large on average, and gave moments to 13 of 22 that have no magnetic order. Its competing phases and elements may have used any of our builds. Put on one zero, their energies agreed within 0.13 meV per atom in nine of ten, but about one magnetic run in fifty ended in another state."}, "notes": ["The moments are spins alone, and a site's is that within a sphere whose radius is about 0.4 of its atom's shortest bond.", "A label such as Se2 counts that element's sites, in the structure's order.", "The values with spin–orbit coupling rest on a further run, with no atom moved and the spins started along c. All the others leave it out.", "Plain r²SCAN's moments in the antiferromagnetic metals that we tested were about right where the measured ones are large, but 1 to 2 μB too high where those are about 2 μB or less. Plain r²SCAN also gives moments, small or large, to many metals that have no magnetic order.", "Without a U, r²SCAN+rVV10 can turn an insulating sulfide or selenide with moments into a metal, as r²SCAN did GaV₄S₈ in our tests, though most such metals had no gap in HSE06 either."], "caution": "Some of these results are doubtful; see the notes after them.", "values": {"magnetic_order": "antiferromagnetic", "kind_of_order_is_decided_in_this_method": true, "net_moment_μB_per_formula_unit": 0.0, "site_moments_μB": {"V": [1.84, -1.84], "Se2": [0.08, -0.08]}, "with_spin_orbit": {"sizes_of_spin_moments_μB": {"V": 1.85}}, "without_it_on_the_same_k_points": {"sizes_of_spin_moments_μB": {"V": 1.84}}, "list_of_orders": [{"order": "the ground state's order (spins opposed in none of the V–V pairs at 8.02 Å and all at 8.89 Å)", "energy_meV_per_magnetic_atom": -28}, {"order": "parallel spins", "energy_meV_per_magnetic_atom": 0}, {"order": "spins opposed in 2/3 of the V–V pairs at 8.02 Å and 1/3 at 8.89 Å", "energy_meV_per_magnetic_atom": 66}, {"order": "spins opposed in 2/3 of the V–V pairs at 8.02 Å and 2/3 at 8.89 Å", "energy_meV_per_magnetic_atom": 69}]}, "structure": {"cell": {"a": 8.029, "c": 22.662}, "sites": [["Tl", "9d", 0.5, 0, 0.5], ["V", "3a", 0, 0, 0], ["Sb", "9e", 0.5, 0, 0], ["Se", "6c", 0, 0, 0.2611], ["Se", "18h", 0.1543, 0.8457, 0.0655]], "relaxed_in": "r²SCAN+rVV10", "starting_structure": "a calculated one from the Alexandria database"}, "ground_state": {"method": "r²SCAN+rVV10", "program": "dft", "energy_above_hull_meV_per_atom": 28}, "notes_on_the_results": {"notes": ["By their coarse meshes of k-points, the list's energies can be several meV off.", "Spins are parallel out to 8.03 Å, and opposed in all of the V–V pairs at 8.86 Å and in all at 11.96 Å. The spins form alternating (001) layers, 7.6 Å apart. With its spins parallel, the net moment is 1.01 μB per formula unit, which counts the spin outside the spheres too.", "This is the lowest state found from seven collinear starts. The list's distances and energies, per V, are from rougher runs with fewer k-points, on the structure relaxed from parallel spins. With the two compared states relaxed and with the full k-points, this state lies 7.0 meV per V below parallel spins. The list leaves out the state without moments, which lies at +697.", "The list's differences are far larger than the final runs', so its states probably have other fillings of the orbitals, and those differences aren't couplings of the spins."]}}